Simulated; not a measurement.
{"formula": "CaGeO3", "space_group": "P-1", "property": "point defect", "of": {"defect": "Li on Ca's site", "site": ["Ca", "2i", 0.2821, 0.8932, 0.8681]}, "method": {"name": "HSE06 supercell at one k-point, with the atoms held where r²SCAN left them after a search in PBEsol, and corrected for its size", "program": "VASP 6.6.1, with our DFT code for the band gap and the permittivities, and pydefect 0.10.1 for the correction", "known_error": "Only two deep acceptors' levels were checked, which were 0.06 and 0.13 eV deeper than measured; it binds localised holes less deeply than our study in r²SCAN, by up to 2 eV in the widest gaps."}, "notes": ["This Li has no valence electron left to give once the defect's charge is −1, so at +1 the further holes are on the host's atoms. Only the nearest neighbours are listed, so longer bonds may be left out.", "The remaining notes are on the crystal's structure and ground state.", "A crystal with this formula and space group has been made, but this one began from another, predicted structure, and needn't have the same arrangement of atoms.", "The gap in r²SCAN is typically 20 to 30% too narrow, by our tests."], "caution": "Some of these results are doubtful; see the notes after them.", "values": {"host_band_gap_eV": 5.22, "stable_charges": [1, 0, -1], "transition_levels": [{"charges": "+1/0", "above_valence_band_eV": 1.1, "below_conduction_band_eV": 4.13}, {"charges": "0/-1", "above_valence_band_eV": 1.1, "below_conduction_band_eV": 4.12}]}, "structure": {"cell": {"a": 6.835, "b": 6.846, "c": 9.399, "alpha": 84.84, "beta": 70.65, "gamma": 77.32}, "sites": [["Ca", "2i", 0.0652, 0.4325, 0.1678], ["Ca", "2i", 0.2436, 0.2746, 0.4924], ["Ca", "2i", 0.2821, 0.8932, 0.8681], ["Ge", "2i", 0.1505, 0.9091, 0.2162], ["Ge", "2i", 0.2781, 0.7748, 0.4965], ["Ge", "2i", 0.4786, 0.4427, 0.8093], ["O", "2i", 0.0288, 0.2451, 0.7408], ["O", "2i", 0.0905, 0.1015, 0.0964], ["O", "2i", 0.0947, 0.6247, 0.5651], ["O", "2i", 0.1984, 0.9793, 0.3776], ["O", "2i", 0.2246, 0.5455, 0.9171], ["O", "2i", 0.3617, 0.8837, 0.6165], ["O", "2i", 0.3737, 0.3717, 0.2286], ["O", "2i", 0.4096, 0.7788, 0.104], ["O", "2i", 0.4803, 0.358, 0.634]], "relaxed_in": "r²SCAN", "starting_structure": "a calculated one from the Alexandria database"}, "ground_state": {"method": "r²SCAN", "program": "our DFT code", "energy_above_hull_meV_per_atom": 21, "magnetic_order": "none"}, "notes_on_the_results": {"notes": ["Charges from +3 to −1 were calculated, in a supercell of 90 atoms whose images lie 10.7 Å apart. There, at one mean-value k-point, away from Γ, VASP relaxed 16 defect structures with PBEsol, and then, with r²SCAN, the best at each charge that the defect held. A relaxation stops, often at its first step in the second functional, once it is predicted to gain under 4 meV more in the first or 8 meV in the second, and that gain is counted. One that runs out of steps may have up to 50 meV left. The size correction (after Kumagai and Oba) uses a static permittivity of 8.3 to 14.5 by axis. Of three sites it is on the one that is lowest at a charge of −1, by 0.45 and 0.54 eV in PBEsol. Its other charges were started only there, and on another site its levels may differ.", "VASP then ran HSE06 on three of the defect's structures and on the perfect cell, with the atoms held. Those are the states that were stable in r²SCAN or might become so, and the hybrid hasn't tested any other charge. The valence-band top is the perfect cell's highest level, moved by r²SCAN's step from its k-point to the true top, and the gap of 5.2 eV is HSE06's by our DFT code.", "As the Fermi level rises through the gap, the defect's charge goes from +1 to 0, then −1. (+1/0) lies 1.10 eV above the valence-band top and 4.13 eV below the conduction-band bottom. (0/−1) lies 1.10 eV above the valence-band top and 4.12 eV below the conduction-band bottom.", "Counting from the valence-band top, the study from r²SCAN's energies, in the same gap, has (+1/0) unsettled at 0.30 eV; (0/−1) at 1.68 eV. That study's energy at a charge of 0 isn't plain r²SCAN's, whose self-interaction tends to spread a carrier. The trapped hole's energy is taken from its orbital, as calculated in the same structure without that carrier.", "At a charge of −1, it has 3 O at 1.94 to 2.09 Å, where Ca had 6 O at 2.25 to 2.64 Å (of which 3 O are now 2.91 to 3.06 Å away), and lies 0.7 Å off the site. At a charge of 0, with one unpaired electron and 90% of the atoms' spin on two O, it has 3 O at 1.94 to 2.10 Å, where Ca had 6 O at 2.25 to 2.64 Å (of which 3 O are now 2.72 to 3.29 Å away), and lies 0.7 Å off the site. At a charge of +1, it has 4 O at 1.94 to 2.20 Å, where Ca had 6 O at 2.25 to 2.64 Å (of which 2 O are now 2.79 to 2.89 Å away), and lies 0.7 Å off the site, and one O atom has moved 1.0 Å off its site, and two O have formed a bond of 1.52 Å.", "At a charge of +1, HSE06 leaves a force of 1.2 eV/Å, net of any in the perfect cell, on an atom, so that state might gain up to some tenths of an eV by relaxing. With self-interaction taken out, the study in r²SCAN traps a hole 1.68 eV from the valence-band top, at a charge of 0. Methods can differ by half an eV or more on such a carrier, even on one structure.", "The charge 0 is stable by only 0.01 eV, which is within this method's error, so it may not be stable at all. In the study in r²SCAN, the last hole at a charge of +1 is bound hardly more deeply, if at all, than one that traps itself in the perfect crystal, which gains 1.03 eV with its self-interaction avoided. So it may belong or pass to the host, and that charge may not be stable. HSE06 often makes so wide a gap too narrow, by a few tenths of an eV or, in the widest, by over 2 eV, so levels may lie further from one edge or both than is given, and one just inside the true gap may be missed.", "The remaining notes are on the crystal's structure and ground state.", "The crystal lies 21 meV per atom above another structure of this formula, one from the Materials Project in space group I4_1/a."]}, "run_times": {"this_property": ["Our DFT code, r²SCAN single point (30 atoms, 24 k-points): 34 s on 4 vCPUs (Intel Xeon).", "Our DFT code, HSE06 single point with band energies (30 atoms, 18 k-points, bands at 3 k-points): 4.2 min on 16 vCPUs (Intel Xeon).", "Our DFT code, r²SCAN single point with band energies (30 atoms, 60 k-points, bands at 4 k-points): 9 s on 16 vCPUs (AMD EPYC).", "Our DFT code, r²SCAN DFPT Γ-point phonons, permittivity and Born charges with their ground state (30 atoms, 24 k-points, further k-points of its own for the field's response): 79 s on 16 vCPUs (AMD EPYC).", "pydefect, finite-size charge corrections, 26 runs: 2 to 4 s each on 4 vCPUs (AMD EPYC), summing to 64 s.", "Its runs, timed or not, include those on the perfect crystal, and the semilocal search for the defect's structures."]}}